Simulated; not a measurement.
{"formula": "ScAg2", "space_group": "I4/mmm", "property": "relaxed structure and ground state", "method": {"name": "MS2", "program": "VASP 6.6.1", "in_general": "The crystal is relaxed with density functional theory in VASP, a plane-wave PAW code, using MS2, a meta-GGA functional, with spin. DFT starts from a learned potential's guess (PET-MAD or PET-OMat) where that lies near the starting structure, and from the starting structure too where the guess goes far. A few collinear magnetic orders are tried wherever a moment survives, and the relaxation keeps the starting symmetry unless such an order lowers it. All this is at 0 K, for perfectly ordered crystals, without zero-point energy, spin–orbit coupling, a Hubbard U or long-range dispersion forces. VASP gives the energies, forces and stresses, and our own optimiser moves the atoms and the cell, with the stress corrected for the finite cutoff. In our tests, runs on one structure settled in states up to 0.17 eV per atom apart, and volumes were up to 8% too small."}, "values": {"volume_Å3_per_atom": 18.27, "density_g_per_cm3": 7.9, "formation_energy_eV_per_atom": -0.323, "band_gap_eV": 0.0, "magnetic_order": "none"}, "structure": {"cell": {"a": 3.511, "c": 8.891}, "sites": [["Sc", "2a", 0, 0, 0], ["Ag", "4e", 0, 0, 0.3324]], "relaxed_in": "MS2", "starting_structure": "a calculated one from the Materials Project", "before_relaxation": {"space_group": "I4/mmm", "cell": {"a": 3.538, "c": 8.926}, "sites": [["Sc", "2a", 0, 0, 0], ["Ag", "4e", 0, 0, 0.3334]]}}, "notes_on_the_results": {"notes": ["Relaxed ScAg₂: space group I4/mmm, 3 atoms in the primitive cell, 18.27 Å³ per atom, 7.90 g/cm³", "Neighbours: Sc has 10 Ag (8 at 2.90 and 2 at 2.96 Å) and 4 Sc at 3.51 Å. Ag has 5 Ag (4 at 2.88 and 1 at 2.98 Å) and 5 Sc (4 at 2.90 and 1 at 2.96 Å).", "Formation energy: −0.323 eV per atom, from hcp Sc (space group P6_3/mmc, ferromagnetic in MS2, unlike the real metal) and fcc Ag (space group Fm-3m).", "Magnetism: no moments. No lower state came from starting with parallel spins.", "Band gap (MS2): none, so it is a metal. The density of states at the Fermi level, averaged over about 0.1 eV, is 0.38 per eV per atom."]}, "run_times": {"this_calculation": ["VASP, MS2 single point, 3 runs (3 atoms, light settings): from 44 s (75 k-points, spin-polarised) to 2.0 min (512 k-points, spin-polarised) on 4 vCPUs, summing to 3.5 min.", "The learned potential PET-OMat, finite-difference Hessian to precondition DFT's relaxation, 2 runs (3 atoms): 6 to 8 s each on 4 vCPUs (AMD EPYC).", "VASP, MS2 relaxation (3 atoms, 400 k-points, 3 steps): 2.5 min on 4 vCPUs (Intel Xeon).", "VASP, MS2 relaxation (3 atoms, 1,944 k-points, 3 steps): 2.1 min on 16 vCPUs (Intel Xeon).", "VASP, MS2 single point with band energies (3 atoms, 864 k-points, bands at 184 k-points): 5.4 min on 4 vCPUs (Intel Xeon).", "Together these used 80 vCPU-minutes."]}}